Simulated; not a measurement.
{"formula": "Gd3Ni2", "space_group": "C2/m", "property": "electric field gradients and quadrupole couplings", "method": {"name": "r²SCAN", "program": "our DFT code", "known_error": "In our tests on 74 crystals, none a known magnet or with a U, 83 quadrupole couplings lay typically 10% from the measured ones, but small ones can be far off, and in four salts with nearly degenerate d orbitals Fe's Mössbauer splittings were mostly 1.6 to 3 times too large."}, "notes": ["The gradients are for atoms at rest. Vzz is the tensor's principal value of largest size. A coupling is the size of eQVzz/h, for the isotope's tabulated quadrupole moment Q (Stone, IAEA, INDC(NDS)-0833, 2021). A site's number counts its element's sites in the structure's order.", "Spin–orbit coupling is left out, which can move the gradients at and beside Gd. In our tests it moved some heavy elements' by next to nothing, and Bi's in Bi₂Se₃ by over half.", "The gradient at Gd1, Gd2 and Gd3 is less sure than the known error says: in our tests on three metals, Gd's was 0.4 to 1.6 times the measured one.", "The gradients are those of the magnetic state, whose order, uneven filling of the orbitals or slight distortion can give a site a gradient or an asymmetry that the structure's symmetry forbids. Where it makes a site's atoms differ, the largest is given. An NQR line leaves out the hyperfine field of that order, which would split it.", "The remaining notes are on the crystal's structure and ground state.", "r²SCAN can choose the wrong magnetic order in a metal."], "caution": "Some of these results are doubtful; see the notes after them.", "structure": {"cell": {"a": 13.396, "b": 3.721, "c": 9.722, "beta": 107.96}, "sites": [["Gd", "4i", 0.1005, 0, 0.1772], ["Gd", "4i", 0.357, 0, 0.1305], ["Gd", "4i", 0.3682, 0, 0.4992], ["Ni", "4i", 0.0371, 0, 0.6394], ["Ni", "4i", 0.2399, 0, 0.727]], "relaxed_in": "r²SCAN", "starting_structure": "a measured one from the Crystallography Open Database"}, "values": {"sites": {"Gd1": {"Vzz_1e21_V_per_m2": -3.15, "asymmetry": 0.44, "Vzz_axis": "at 52° to its shortest bond (to Ni)", "isotope": "155Gd", "quadrupole_coupling_size_MHz": 96.7, "highest_NQR_line_MHz": 49.9}, "Gd2": {"Vzz_1e21_V_per_m2": 6.95, "asymmetry": 0.77, "Vzz_axis": "along a", "isotope": "155Gd", "quadrupole_coupling_size_MHz": 213, "highest_NQR_line_MHz": 117}, "Gd3": {"Vzz_1e21_V_per_m2": 3.78, "asymmetry": 0.41, "Vzz_axis": "at 42° to its shortest bond (to Ni)", "isotope": "155Gd", "quadrupole_coupling_size_MHz": 116, "highest_NQR_line_MHz": 59.8}, "Ni1": {"Vzz_1e21_V_per_m2": -3.32, "asymmetry": 0.47, "isotope": "61Ni", "quadrupole_coupling_size_MHz": 13.0, "highest_NQR_line_MHz": 6.73}, "Ni2": {"Vzz_1e21_V_per_m2": 4.38, "asymmetry": 0.07, "isotope": "61Ni", "quadrupole_coupling_size_MHz": 17.2, "highest_NQR_line_MHz": 8.59}}}, "ground_state": {"method": "r²SCAN", "program": "our DFT code", "energy_above_hull_meV_per_atom": 0, "magnetic_order": "ferromagnetic"}, "notes_on_the_results": {"notes": ["The gradient at Ni1 and Ni2 is less sure than the known error says. In our repeats of gradients over 0.3 × 10²¹ V/m² that passed our other checks, our DFT code's and VASP's sizes differed by over a quarter at 17 of 48 sites of Ni and 12 of 44 of Ir, against 4% of all others.", "At Ni1 and Ni2, a coarser mesh of k-points may change the gradient by up to a quarter, or by 0.04 × 10²¹ V/m² where it is small.", "The remaining notes are on the crystal's structure and ground state.", "Learned potentials relaxed some other structures of this formula and put them higher, and DFT didn't calculate them, so one may still be lower."]}, "run_times": {"this_property": ["Our DFT code, r²SCAN single point with electric field gradients, 2 runs (10 atoms, spin-polarised): 1.8 min (972 k-points) and 6.8 min (2,160 k-points) on 16 vCPUs (AMD EPYC)."]}}